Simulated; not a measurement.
{"formula": "Ta6MoIr", "space_group": "I4/mmm", "property": "optical response and colour of a metal", "method": {"name": "r²SCAN", "program": "dft", "known_error": "In our tests on 21 metals, its reflectance near 633 nm missed the measured one by 4 percentage points in the median, but by 19 to 28 in copper, TiN and AuAl₂, and in an earlier test by 38 in VN."}, "notes": ["The spectrum is that of independent particles, without local fields or spin–orbit coupling. The free electrons' damping isn't calculated, but taken as 0.1 eV. The transitions between bands are smeared by 0.1 eV, and their lifetimes, which would smooth peaks and dips, are left out.", "A reflectance is a flat surface's at normal incidence, and the colour is that of its mirror reflection in daylight. They and ε are means over polarisations. The film is free-standing and has that mean ε, and the sunlight is AM1.5G. The sphere is far smaller than the wavelength, and a value for a range is a mean over photon energy.", "The lowest plasmon is taken as the first energy at which ε₁ rises through zero with an ε₂ under 2, or under 5 if that zero is sharp. The strongest peak of energy loss can lie far higher. Over 8 eV ε₁ often grazes zero, so the plasmon can be many eV wide, and another zero could have counted. Its energy hasn't been tested against measurement."], "values": {"unscreened_plasma_energy_of_free_electrons_eV": 5.86, "least_unscreened_plasma_energy_over_polarisations_eV": 4.69, "polarisation_of_plasmon_and_onset": "across c", "lowest_plasmon_eV": 23.2, "interband_onset_eV": null, "reflectance_percent": {"450 nm": 53, "550 nm": 54, "633 nm": 57, "650 nm": 58}, "permittivity_at_633_nm": {"ε1": -0.91, "ε2": 23}, "interband_ε2": {"0.5 eV": 43, "0.75 eV": 35, "1 eV": 34, "1.25 eV": 36, "1.5 eV": 31, "2 eV": 22, "3 eV": 20, "5 eV": 13}, "plasmonic_quality_−ε1/ε2_at_633_nm": 0.04, "colour_CIELAB": {"L*": 79, "a*": 1, "b*": 2, "C*": 2}, "sunlight_absorbed_by_an_opaque_piece_percent": 38, "daylight_through_a_10_nm_film_percent": 19, "width_of_hyperbolic_range_eV": 0.0, "absorption_of_a_small_sphere_in_water_um2_per_um3": {"400 to 700 nm": 12, "700 to 1350 nm": 4.3}, "mean_interband_ε2_from_800_to_2500_nm": 35}, "structure": {"cell": {"a": 4.549, "c": 13.212}, "sites": [["Ta", "4e", 0, 0, 0.2485], ["Ta", "8g", 0, 0.5, 0.1213], ["Mo", "2a", 0, 0, 0], ["Ir", "2b", 0, 0, 0.5]], "relaxed_in": "r²SCAN", "starting_structure": "a calculated one from the Alexandria database"}, "ground_state": {"method": "r²SCAN", "program": "dft", "energy_above_hull_meV_per_atom": 17, "magnetic_order": "none"}, "notes_on_the_results": {"notes": ["The free electrons' plasma energy is 5.86 eV (6.4 across c and 4.7 along c). The plasmon is given for light polarised across c, where the crystal conducts best. That polarisation's ε₁ first rises through zero at 2.13 eV, but with an ε₂ of 19 that is too damped to count as a plasmon. The lowest zero that is sharp, or has little loss, is the plasmon at 23.20 eV.", "Up to 8 eV, the mean ε₂ of the transitions between bands has a local peak of 15 at 5.4 eV. For light polarised across c, the ε₂ of the transitions between bands is already over 1 at 0.3 eV, the lowest energy that is looked at, so no onset is given. A clear window, in which it stays under 1 just above the plasmon, is looked for only where the plasmon lies under 5 eV.", "At 633 nm, by axis, ε is −3.6 + 21i across c and 4.4 + 27i along c.", "The absorption of a small sphere of it in water has no strong, clear peak between 0.5 and 5 eV, but rises to 38 μm² per μm³ by 5 eV. The sphere's plasmon needs ε₁ near −3.5 and a small ε₂.", "From 1.42 eV to 2.13 eV, ε₁ is negative for one polarisation and positive for another, and that is the widest of several such stretches. But to count as hyperbolic it has to be larger in size than ε₂ in both, and no such range is 0.05 eV wide. Within that stretch it comes nearest at 1.96 eV, where ε is −3.5 + 21i across c and 4.4 + 27i along c."]}, "run_times": {"this_property": ["r²SCAN single point with independent-particle optics (8 atoms, 512 k-points, 137 bands, k·p interpolation between the k-points): 1.8 min on 4 vCPUs (AMD EPYC)."]}}